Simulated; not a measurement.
{"step": "SiHCl2* → SiCl2* + H*", "face": "Mo(110)", "about": "Part of a network of reactions for the thermal atomic layer deposition of Mo on itself. The slab was cut from the crystal at rev-vdW-DF2's lattice (a = 3.149 Å), and is 6.7 Å thick, with its lowest 50% of atoms held. In rev-vdW-DF2's tests of this slab with Cl, CO and an adatom, a finer k-mesh than the energies' moved an energy of adsorption by up to 0.03 eV (1.5%), a wider cell (where the site was the same) by 0.02 eV (0.8%), and more held layers by 0.02 eV (0.9%), where the percentages are of those energies' mean size. ", "method": "Plane-wave PAW DFT in our DFT code. rev-vdW-DF2 made the structures and vibrations, from starts that learned potentials proposed, and r²SCAN+rVV10, optB88-vdW and RPBE are single points on those structures. optB88-vdW is close kin to rev-vdW-DF2, so their agreement shows little, and RPBE has no dispersion, so it binds large fragments too weakly. A star marks what is adsorbed. Each fragment is alone in its cell on a clean face, where a film that grows is crowded and rough. Energies are electronic, with no zero-point energy unless they say so. The slab is Mo64, with its lowest 32 atoms held, in a cell of 1.12 nm² by 25 Å, with a dipole correction. Its k-mesh is 2×2 shifted for structures and 3×3 for energies, which are extrapolated from a Gaussian smearing of 0.2 eV. Each energy had a search for lower electronic states. rev-vdW-DF2's also tested for a magnet, and the other methods have spin only where it found one. Wavenumbers are with the slab held still, so by the reduced mass the stretch of a bond to one of its atoms is too low, by up to about half where that atom is much the lighter. Reactants and products are each at their lowest found, and apart, from runs that aren't among those timed here. Atoms count as bonded within 1.22 times the sum of their covalent radii plus 0.1 Å, and hollows of different stacking aren't told apart.", "search": "The learned potential PET-MAD began 18 scans and 40 guesses with the bonds half made, and refined the lowest, which it also tried at 24 other places. Another learned potential climbed from 32 copies of the lowest tops. DFT tried 3 of the lowest paths, and a lower one may exist. Moves between sites and conformers are taken to be faster than the step. One calculator jumped between all these structures, which is the likely cause of any warning on its trajectory's energy.", "known_errors": ["Against 15 barriers of small molecules on Ru, Rh, Ir and NiAl, derived from measurements (three are those of functionals that match molecular beams, one of them RPBE), the mean absolute error was 0.41 eV (46% of the mean size) in rev-vdW-DF2, 0.50 (55%) in r²SCAN+rVV10, 0.35 (39%) in optB88-vdW and 0.16 (18%) in RPBE. On average rev-vdW-DF2 put the 7 from the gas 0.56 eV (77%) too low, the 5 splittings on the surface 0.29 eV (31%) too low and the 3 recombinations 0.28 eV (22%) too high. In rev-vdW-DF2, 29 differences between them of over 0.2 eV (0.87 on average) were 58% off, and 86% had the right sign. So rev-vdW-DF2 missed our pass mark (0.2 eV and 25%, with differences under 50% off and 85% right in sign). RPBE met it. Trends between faces are barely tested. No measured case had a halogen, a precursor or a large ligand, or was on Mo or a silicide.", "A random 162 steps were searched again on PET-MAD alone, about three times as hard and from another seed. In rev-vdW-DF2 its top was over 0.1 eV lower (about 14% of a typical barrier) in 24, and that much higher in 11. Only 10 of the lower ones were converged saddles that lead to the products, and those were at most 0.5 eV lower.", "As a test of the program alone, VASP made r²SCAN+rVV10 single points on the same structures for 1099 steps of smaller fragments without spin. Its barriers differed from our DFT code's by a mean 0.004 eV (0.6% of their mean size), and by at most 0.03."], "outcome": "The top is a saddle that was converged on DFT's forces, with a negative curvature along its mode. DFT relaxations from its two sides gave the structures before and after it. Those could stop at 0.05 eV/Å, so either may be a shelf and no true minimum.", "top_above_the_reactants_eV": {"rev-vdW-DF2": 0.12, "r²SCAN+rVV10": 0.13, "optB88-vdW": 0.14, "RPBE": 0.12, "range": "0.02 eV, 16% of their mean size (0.02 eV without RPBE)"}, "reaction_energy_eV": {"rev-vdW-DF2": -0.23, "r²SCAN+rVV10": -0.22, "optB88-vdW": -0.19, "RPBE": -0.01, "range": "0.22 eV, 135% of their mean size (0.04 eV without RPBE)", "signs": "too near zero to tell"}, "rates": {"about": "By transition-state theory, at kT/h over the highest in free energy of the top and the two sides, with no tunnelling, diffusion or count of equivalent paths. Where two fragments meet, a constant is per site, and is to be multiplied by both coverages. The adsorbate's atoms vibrate harmonically on a rigid slab, with imaginary modes and those under 50 cm⁻¹ raised to that, which understates the entropy of what is loosely bound.", "°C": [200, 300, 400], "forward": {"rev-vdW-DF2_zero_point_change_to_the_top_eV": -0.08, "rev-vdW-DF2_prefactor_over_the_top_at_300_°C_per_s": "1.6e+13", "log10_rate_constant_per_s": {"rev-vdW-DF2": [12.6, 12.8, 12.9], "r²SCAN+rVV10": [12.6, 12.8, 12.9], "optB88-vdW": [12.5, 12.7, 12.8], "RPBE": [12.7, 12.8, 13.0], "range": [0.2, 0.1, 0.2], "range_without_RPBE": [0.1, 0.1, 0.1]}}, "backward": {"rev-vdW-DF2_zero_point_change_to_the_top_eV": -0.04, "rev-vdW-DF2_prefactor_over_the_top_at_300_°C_per_s": "2.0e+13", "log10_rate_constant_per_s": {"rev-vdW-DF2": [9.9, 10.5, 11.0], "r²SCAN+rVV10": [9.9, 10.6, 11.0], "optB88-vdW": [10.2, 10.8, 11.2], "RPBE": [12.3, 12.5, 12.7], "range": [2.4, 2.0, 1.7], "range_without_RPBE": [0.3, 0.3, 0.2]}}}, "in_rev-vdW-DF2": {"apart": {"SiHCl2*": "Si to 3 Mo; H to 1 Mo; Cl to 1 Mo", "SiCl2*": "Cl to 1 Mo (×2); Si to 3 Mo", "H*": "H to 3 Mo"}, "along_the_path": {"before": {"eV_against_the_top_on_the_structures_mesh": -0.11, "parting_Si2–H3_Å": 1.68, "bonded": "Si to 3 Mo; H to 1 Mo; Cl to 1 Mo"}, "top": {"eV_against_the_top_on_the_structures_mesh": 0.0, "parting_Si2–H3_Å": 2.11, "bonded": "Si to 3 Mo; H to 1 Mo; Cl to 1 Mo"}, "after": {"eV_against_the_top_on_the_structures_mesh": -1.1, "parting_Si2–H3_Å": 3.28, "bonded": "Si to 3 Mo; H to 3 Mo; Cl to 3 Mo"}}, "at_the_top": {"bonds_to_the_slab_Å": {"Si2–Mo(s)": [2.48, 2.49, 2.99], "H3–Mo(s)": [1.8], "Cl4–Mo(s)": [2.56]}, "own_bonds_Å": {"Cl1–Si2": 2.08, "Si2–Cl4": 2.26}, "bader_charge_e": -0.7, "bader_charges_e": {"Cl1": -0.73, "Si2": 1.04, "H3": -0.33, "Cl4": -0.68}, "work_function_eV": {"clean": 4.84, "with_it": 5.08}, "d_band_centre_of_the_bonded_atoms_when_clean_eV": -0.21, "largest_move_of_a_slab_atom_Å": 0.08, "wavenumbers_cm-1": "630i 49 53 68 120 176 198 220 303 329 530 1618", "structure_Å": "Cl1 0.00 0.00 3.91; Si2 0.08 -0.88 2.02; H3 -1.97 -0.47 1.70; Cl4 -0.22 -3.04 2.63; Mo(s) -0.37 -3.10 0.07; Mo(s) -1.34 -0.49 0.01; Mo(s) 1.50 -0.49 0.03"}}, "notes": ["Past the top further bonds part, to give SiCl* + Cl* + H*, so the path doesn't end at the equation's products, and any backward rate follows only from detailed balance."], "run_times": ["a search for a fragment's poses with the learned potential PET-MAD (68 atoms): 162 s on 16 vCPUs (AMD EPYC).", "a search for a step's saddles with the learned potential PET-MAD (68 atoms): 276 s on 16 vCPUs (AMD EPYC).", "rev-vdW-DF2 search for a saddle and its ends in our DFT code, with the learned potential PET-MAD choosing the steps, 2 runs (68 atoms): 323 to 1,945 s each on 16 vCPUs (AMD EPYC).", "rev-vdW-DF2 relaxation of a slab in our DFT code (64 atoms): 29 s on 16 vCPUs (AMD EPYC).", "rev-vdW-DF2 single point on a slab in our DFT code, with a search for lower electronic states, 3 runs (64 to 68 atoms): 20 to 331 s each on 16 vCPUs (AMD EPYC).", "r²SCAN+rVV10 single point on a slab in our DFT code, with a search for lower electronic states, 2 runs (64 to 68 atoms): 135 to 166 s each on 16 vCPUs (AMD EPYC).", "optB88-vdW single point on a slab in our DFT code, with a search for lower electronic states, 2 runs (64 to 68 atoms): 41 to 78 s each on 16 vCPUs (AMD EPYC).", "RPBE single point on a slab in our DFT code, with a search for lower electronic states, 2 runs (64 to 68 atoms): 37 to 45 s each on 16 vCPUs (AMD EPYC).", "searches for saddles and their ends with a learned potential, and not DFT (68 atoms): 46 s on one shared H100.", "rev-vdW-DF2 force constants of an adsorbate by finite differences in our DFT code (68 atoms): 283 s on 16 vCPUs (AMD EPYC)."]}